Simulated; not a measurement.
{"formula": "Ba3W2O9", "space_group": "R-3m", "property": "band gap", "method": {"name": "HSE06, without phonons or spin–orbit coupling, but for the values that name the coupling", "program": "dft"}, "notes": ["HSE06's band edges were sought on its k-mesh, at points where the ground state's bands lie at or near their edges, and where its own levels pointed to a narrower gap. So a place that symmetry doesn't fix is usually taken from those bands, and is only rough.", "The change that spin–orbit coupling makes to the gap is from HSE06 made self-consistent with it.", "Coordinates of k are in the reciprocal axes of the conventional cell."], "structure": {"cell": {"a": 5.742, "c": 20.9}, "sites": [["Ba", "3a", 0, 0, 0], ["Ba", "6c", 0, 0, 0.2122], ["W", "6c", 0, 0, 0.3944], ["O", "9e", 0.5, 0, 0], ["O", "18h", 0.1584, 0.8416, 0.5624]], "relaxed_in": "r²SCAN", "starting_structure": "a calculated one from the Open Quantum Materials Database"}, "values": {"band_gap_eV": 4.15, "gap_type": "indirect, but nearly direct", "valence_top_at": "near k = (0.29, 0, 0.2)", "conduction_bottom_at": "Γ", "least_direct_gap_eV": 4.16, "least_direct_gap_at": "Γ", "band_gap_with_spin_orbit_eV": 4.08, "gap_type_with_spin_orbit": "direct, or nearly so", "least_direct_gap_with_spin_orbit_eV": 4.08}, "ground_state": {"method": "r²SCAN", "program": "dft", "energy_above_hull_meV_per_atom": 0, "band_gap_eV": 3.16, "band_gap_with_spin_orbit_eV": 3.09, "magnetic_order": "none"}, "notes_on_the_results": {"on_the_method": {"known_error": "In our tests on 35 oxides of early transition metals to which it gave over 4 eV, HSE06's gap was always wider than the measured one, mostly an edge of absorption, by 1.0 eV on average."}}, "run_times": {"this_property": ["HSE06 single point with band energies, 2 runs (14 atoms): 11 s (25 k-points, bands at 1 k-point) and 15 s (36 k-points, bands at 2 k-points) on 16 vCPUs (AMD EPYC).", "HSE06+SOC single point with band energies (14 atoms, 25 k-points, bands at 1 k-point): 78 s on 16 vCPUs (AMD EPYC).", "Together these used 28 vCPU-minutes."]}}